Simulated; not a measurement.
{"formula": "Cu2Br3Cl", "space_group": "C2/m", "property": "refractive index and optical absorption", "method": {"name": "r²SCAN+rVV10 by independent particles, moved to HSE06's gap, without excitons, local fields, phonons or spin–orbit coupling", "program": "dft", "known_error": "We have no test on magnets, and in our tests on 54 other crystals with direct gaps over 1.2 eV, it missed the refractive index measured below the gap by 3% on average."}, "notes": ["The onsets share the error of HSE06's gap. In our tests on 44 magnetic insulators of 3d metals, HSE06 missed the measured gap, mostly an edge of absorption, by 0.7 eV on average, and was usually too wide.", "The remaining notes are on the crystal's structure and ground state.", "Without a U, the gap in r²SCAN+rVV10 of a compound with moments on an open d shell can be several times too narrow.", "r²SCAN+rVV10 can choose the wrong magnetic order, or give one to a crystal that really has none."], "caution": "Some of these results are doubtful; see the notes after them.", "structure": {"cell": {"a": 18.532, "b": 3.456, "c": 11.925, "beta": 131.18}, "sites": [["Cu", "4i", 0.1217, 0, 0.3674], ["Cu", "4i", 0.3765, 0, 0.1236], ["Br", "4i", 0.1827, 0, 0.8113], ["Br", "4i", 0.3216, 0, 0.6984], ["Br", "4i", 0.4323, 0, 0.5613], ["Cl", "4i", 0.0697, 0, 0.9324]], "relaxed_in": "r²SCAN+rVV10", "starting_structure": "a calculated one from the Alexandria database"}, "values": {"refractive_index_at_long_wavelengths": 2.25, "electronic_permittivity": 5.08, "refractive_index_at_589_nm": 2.75, "refractive_index_at_589_nm_by_polarisation": {"at 61° from c": 1.99, "along b": 2.71, "at 20° from a": 3.38}, "birefringence_at_long_wavelengths": 0.624, "birefringence_at_589_nm": 1.384, "abbe_number": null, "onset_of_direct_absorption_at_1_per_μm_eV": 2.19, "onset_above_band_gap_eV": 0.61, "onset_of_direct_absorption_at_10_per_μm_eV": 2.33, "direct_absorption_at_589_nm_per_μm": 0, "efficiency_of_an_ideal_solar_cell_0.5_μm_thick_by_direct_absorption_percent": 12.7}, "ground_state": {"method": "r²SCAN+rVV10", "program": "dft", "energy_above_hull_meV_per_atom": 8, "magnetic_order": "antiferromagnetic"}, "notes_on_the_results": {"notes": ["Every transition is moved up by 1.33 eV, which makes the least direct gap 2.14 eV, as in HSE06. The band gap in HSE06 is 1.58 eV, and without phonons nothing is absorbed between the two.", "The transition across r²SCAN+rVV10's least direct gap is forbidden or nearly so: its Kane energy 2|p|²/m is under 0.01 eV. The first transition at that point whose mean Kane energy is 1 eV or more lies 1.79 eV higher.", "Some polarisation reaches 1 per μm at 2.18 eV, and at 2.28 eV all of them do, a spread of 0.11 eV. The first polarisation lies at 7° from c and the last at 65° from c, 72° apart.", "Up to 9 eV, the mean ε₂, smoothed by 0.1 eV, has peaks of 5.3 at 2.4 eV, 5.7 at 3.7 eV and 2.1 at 5.6 eV.", "The mean index doesn't rise from 656 nm to 486, where it is 2.54 and 2.50, so it has no Abbe number.", "Sunlight (AM1.5G) offers 26.2 mA/cm² above the band gap of 1.58 eV, of which a film 500 nm thick on a mirror, with no reflection at its front, absorbs 11.0 by direct transitions. With only the radiative loss of a perfect absorber with that gap, a film's efficiency would be 12.7%. With so indirect a gap a real film also absorbs with a phonon's help, as silicon does, and could be far more efficient. That is as uncertain as the absorption near the edge.", "The shift exceeds the gap that it corrects, so the strength of the absorption near the edge is uncertain. Where that absorption is strong, the index is uncertain too, even at long wavelengths. In a magnet one shift for all transitions is crude, and those within an ion's own shell, which colour many such crystals, are missing. Local fields would lower the index and the absorption most for light polarised perpendicular to its chains."]}, "run_times": {"this_property": ["HSE06 single point with band energies (24 atoms, 18 k-points, bands at 9 k-points, spin-polarised): 60 s on 32 vCPUs (Intel Xeon).", "r²SCAN+rVV10 single point with independent-particle optics (24 atoms, 72 k-points, 238 bands, k·p interpolation between the k-points, spin-polarised): 2.7 min on 16 vCPUs (Intel Xeon).", "r²SCAN+rVV10 single point with independent-particle optics (24 atoms, 72 k-points, 1 k-point for the optics, 36 empty bands, spin-polarised): 63 s on 16 vCPUs (Intel Xeon).", "Together these used 92 vCPU-minutes."]}}